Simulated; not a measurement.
{"formula": "Zr6Zn5Al", "space_group": "Immm", "property": "relaxed structure and formation energy", "method": {"name": "r²SCAN", "program": "dft", "known_error": "On alloys and other crystals with few anions or none in our tests, it missed measured formation enthalpies by 0.05 eV per atom and volumes by 1.5% on average. Its competing phases and elements may have used any of our builds. Put on one zero, their energies agreed within 0.13 meV per atom in nine of ten, but about one magnetic run in fifty ended in another state."}, "notes": ["A learned potential took the relaxation's first steps, and DFT finished it. No distortion of lower symmetry was looked for, except any that an order of spins or orbitals brings, so the crystal may be unstable against one.", "The hull is built from a list of measured and predicted phases of these elements, in the same method. Most of those were relaxed by a learned potential and then loosely by DFT, which in a few left the potential's cell as it was.", "In our tests the cohesive energies of 22 transition metals missed by 0.4 eV per atom on average, and a compound carries its elements' errors in proportion.", "The states at the Fermi level are averaged over about 0.1 eV.", "A label such as Zr1 counts that element's sites, in the structure's order.", "The formation energy is relative to ω-Zr (lower in r²SCAN than its usual form), hcp Zn and fcc Al.", "Our list of phases has no other structure of this formula, so none was compared."], "values": {"formation_energy_eV_per_atom": -0.33, "energy_above_hull_meV_per_atom": 34, "cohesive_energy_eV_per_atom": 4.09, "band_gap_eV": 0.0, "states_at_fermi_level_per_eV_per_atom": 0.54, "unenhanced_sommerfeld_coefficient_mJ_per_K2_per_mol_of_atoms": 1.26, "density_g_per_cm3": 6.73, "volume_Å3_per_atom": 18.53, "magnetic_order": "none", "dimensions_of_bonding": 3, "is_polar": false, "nearest_neighbours_Å": {"Zr–Zn": 2.87, "Zr–Al": 2.91}, "neighbours": {"Zr1": "6 Zn (2 at 2.87, 2 at 2.88 and 2 at 2.89 Å), 2 Al at 2.91 Å and 6 Zr (1 at 3.30, 4 at 3.33 and 1 at 3.43 Å)", "Zr2": "7 Zn (2 at 2.87, 2 at 2.88 and 3 at 2.90 Å), 1 Al at 2.91 Å and 6 Zr (2 at 3.29, 3 at 3.33 and 1 at 3.39 Å)", "Zn1": "8 Zr (4 at 2.87 and 4 at 2.90 Å) and 4 Zn at 3.32 Å", "Zn2": "8 Zr (2 at 2.87 and 6 at 2.88 Å) and 6 Zn (4 at 3.32 and 2 at 3.36 Å)", "Zn3": "8 Zr (2 at 2.87, 2 at 2.89 and 4 at 2.90 Å), 2 Al at 3.31 Å and 4 Zn (2 at 3.32 and 2 at 3.36 Å)", "Al": "8 Zr at 2.91 Å and 6 Zn (4 at 3.31 and 2 at 3.36 Å)"}, "lowest_mixture_of_other_formulas": [{"formula": "ZrZn", "space_group": "Pm-3m", "share_of_atoms": 0.722, "formation_energy_eV_per_atom": -0.322, "structure_is_from": "the Materials Project"}, {"formula": "Zr4Al3", "space_group": "P6/mmm", "share_of_atoms": 0.194, "formation_energy_eV_per_atom": -0.512, "structure_is_from": "the Materials Project"}, {"formula": "ZrZn2", "space_group": "Fd-3m", "share_of_atoms": 0.083, "formation_energy_eV_per_atom": -0.374, "structure_is_from": "the Materials Project"}], "energy_above_that_mixture_meV_per_atom": 34}, "structure": {"cell": {"a": 4.694, "b": 6.729, "c": 14.081}, "sites": [["Zr", "4g", 0, 0.2453, 0], ["Zr", "8l", 0, 0.2522, 0.3319], ["Zn", "2b", 0, 0.5, 0.5], ["Zn", "4i", 0, 0, 0.1672], ["Zn", "4j", 0.5, 0, 0.3343], ["Al", "2c", 0.5, 0.5, 0]], "relaxed_in": "r²SCAN", "before_relaxation": {"source": "a calculated one from the Alexandria database", "space_group": "Immm", "cell": {"a": 4.71, "b": 6.784, "c": 14.138}, "sites": [["Zr", "4g", 0, 0.2457, 0], ["Zr", "8l", 0, 0.252, 0.3321], ["Zn", "2b", 0, 0.5, 0.5], ["Zn", "4i", 0, 0, 0.1674], ["Zn", "4j", 0.5, 0, 0.334], ["Al", "2c", 0.5, 0.5, 0]]}}, "notes_on_the_results": {"notes": ["The relaxed crystal is itself among the listed phases, one from Alexandria.", "No lower state came from starting with parallel spins."]}, "run_times": {"relaxation_and_ground_state": ["The learned potential PET-MAD, first guess at the structure, which DFT may not use (12 atoms): 17 s on 4 vCPUs (Intel Xeon).", "r²SCAN single point, 4 runs (12 atoms): from 9 s (144 k-points, light settings) to 20 s (144 k-points, spin-polarised, light settings) on 4 vCPUs (AMD EPYC), summing to 61 s.", "r²SCAN single point (12 atoms, 432 k-points): 8 s on 16 vCPUs (AMD EPYC).", "r²SCAN relaxation (12 atoms, 200 k-points, 6 steps): 11 s on 16 vCPUs (AMD EPYC).", "r²SCAN single point with band energies (12 atoms, 192 k-points, bands at 175 k-points): 14 s on 16 vCPUs (AMD EPYC).", "Together these used 14 vCPU-minutes."]}}